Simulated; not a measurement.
{"formula": "HoTmO2(OH)2", "space_group": "Pm", "property": "refractive index and optical absorption", "method": {"name": "r²SCAN by independent particles, moved to HSE06's gap, without excitons, local fields, phonons or spin–orbit coupling", "program": "our DFT code", "known_error": "We have no test with 4f electrons held in the core, and in our tests on 54 other crystals with direct gaps over 1.2 eV, it missed the refractive index measured below the gap by 3% on average."}, "notes": ["The 4f electrons of Ho and Tm are held in the core, so every transition from or to them is missing, and the real crystal can absorb light below these onsets.", "The remaining notes are on the crystal's structure and ground state.", "Ho and Tm are calculated as trivalent, with their 4f electrons held in the core, so those moments and levels are left out. Their PAW files are pslibrary's, regenerated with an added f projector that was set by agreement with VASP.", "Tm's empty 4f level may really lie below the conduction band, and narrow the gap.", "The gap in r²SCAN is usually too narrow, unless a real 4f level lies inside it."], "values": {"refractive_index_at_long_wavelengths": 1.83, "electronic_permittivity": 3.34, "refractive_index_at_589_nm": 1.85, "refractive_index_at_589_nm_by_polarisation": {"perpendicular to the ab plane": 1.82, "along b": 1.87, "along a": 1.87}, "birefringence_at_long_wavelengths": 0.048, "birefringence_at_589_nm": 0.049, "abbe_number": 54, "onset_of_direct_absorption_at_1_per_μm_eV": 6.25, "onset_above_band_gap_eV": 0.52, "onset_of_direct_absorption_at_10_per_μm_eV": 6.7, "direct_absorption_at_589_nm_per_μm": 0, "efficiency_of_an_ideal_solar_cell_0.5_μm_thick_by_direct_absorption_percent": 0.0}, "structure": {"cell": {"a": 4.257, "b": 3.578, "c": 5.878, "beta": 109.16}, "sites": [["Ho", "1a", 0, 0, 0], ["Tm", "1b", 0.3343, 0.5, 0.6223], ["O", "1a", 0.4187, 0, 0.3759], ["O", "1a", 0.4321, 0, 0.8599], ["O", "1b", 0.8986, 0.5, 0.7559], ["O", "1b", 0.9195, 0.5, 0.2518], ["H", "1a", 0.653, 0, 0.3986], ["H", "1b", 0.6882, 0.5, 0.2384]], "relaxed_in": "r²SCAN", "starting_structure": "a calculated one from the Open Quantum Materials Database"}, "ground_state": {"method": "r²SCAN", "program": "our DFT code", "energy_above_hull_meV_per_atom": 1, "magnetic_order_without_4f_moments": "none"}, "notes_on_the_results": {"notes": ["Every transition is moved up by 1.01 eV, which makes the least direct gap 5.78 eV, as in HSE06. The band gap in HSE06 is 5.73 eV, and without phonons nothing is absorbed between the two.", "The transition across r²SCAN's least direct gap, at Γ, is weak: its Kane energy 2|p|²/m is 0.75 eV, as a mean over polarisations. The first transition at that point whose mean Kane energy is 1 eV or more lies 0.49 eV higher.", "Direct absorption that is under 1 per μm, but can still matter in a thick piece, begins at the least direct gap of 5.78 eV.", "Some polarisation reaches 1 per μm at 5.83 eV, and at 6.51 eV all of them do, a spread of 0.69 eV. The first polarisation lies along a and the last perpendicular to the ab plane, 89° apart.", "Up to 13 eV, the mean ε₂, smoothed by 0.1 eV, has peaks of 4.6 at 9.9 eV and 5.6 at 12.4 eV.", "The onsets share the error of HSE06's gap. In our tests on crystals other than halides to which it gave 4 to 6 eV, HSE06 missed 14 measured band gaps by 0.4 eV on average, nearly always too narrow, and 28 edges of absorption by as much, either way."]}, "run_times": {"this_property": ["Our DFT code, HSE06 single point with band energies (8 atoms, 80 k-points, bands at 3 k-points): 35 s on 16 vCPUs (Intel Xeon).", "Our DFT code, r²SCAN single point with independent-particle optics (8 atoms, 210 k-points, 105-point k-mesh for the optics, 55 bands, k·p interpolation between the k-points): 45 s on 4 vCPUs (Intel Xeon).", "Our DFT code, r²SCAN single point with independent-particle optics (8 atoms, 210 k-points, 1 k-point for the optics, 25 empty bands): 21 s on 4 vCPUs (Intel Xeon).", "Together these used 14 vCPU-minutes."]}}